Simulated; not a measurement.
{"formula": "SrPtN", "space_group": "P4/mmm", "property": "electric field gradients and quadrupole couplings", "method": {"name": "r²SCAN", "program": "dft", "known_error": "In our tests on 74 crystals, 83 quadrupole couplings of various elements lay typically 10% from the measured ones, and within 25% four times in five, though small ones can be far off."}, "notes": ["The gradients are for atoms at rest. Vzz is the tensor's principal value of largest size. A coupling is the size of eQVzz/h, for the isotope's tabulated quadrupole moment Q (Stone, IAEA, INDC(NDS)-0833, 2021).", "Spin–orbit coupling is left out, which can move the gradients at and beside Pt. In our tests it moved some heavy elements' by next to nothing, and Bi's in Bi₂Se₃ by over half."], "caution": "Some of these results are doubtful; see the notes after them.", "values": {"sites": {"Sr": {"Vzz_1e21_V_per_m2": 8.52, "asymmetry": 0.0, "isotope": "87Sr", "quadrupole_coupling_size_MHz": 62.9, "highest_NQR_line_MHz": 10.5}, "Pt": {"Vzz_1e21_V_per_m2": null}, "N": {"Vzz_1e21_V_per_m2": -0.79, "asymmetry": 0.0, "Vzz_axis": "along c (towards a neighbouring Pt)", "isotope": "14N", "quadrupole_coupling_size_MHz": 0.391, "highest_NQR_line_MHz": 0.293}}}, "structure": {"cell": {"a": 3.87, "c": 3.808}, "sites": [["Sr", "1a", 0, 0, 0], ["Pt", "1d", 0.5, 0.5, 0.5], ["N", "1c", 0.5, 0.5, 0]], "relaxed_in": "r²SCAN", "starting_structure": "a calculated one from the Alexandria database"}, "ground_state": {"method": "r²SCAN", "program": "dft", "energy_above_hull_meV_per_atom": 21, "magnetic_order": "none"}, "notes_on_the_results": {"notes": ["In 10²¹ V/m², Vzz comes out as −46.0 (asymmetry 0.00) at Pt. That isn't given as a value, since it's what is left of large parts that cancel, on which our codes have disagreed.", "By Löwdin's projections, N's p orbital along the axis of Vzz holds 1.41 electrons, and the two across it 1.40 each on average. These counts move charge from anions to cations, so they compare only between sites with like neighbours, and to about 0.03 electron. In our tests an imbalance of under 0.2 electron followed the gradient poorly.", "At Sr, a coarser mesh of k-points may change the gradient by up to a quarter, or by 0.04 × 10²¹ V/m² where it is small.", "The remaining notes are on the crystal's structure and ground state.", "The crystal lies 21 meV per atom above another structure of this formula, one from Alexandria in space group P4_2/mmc."]}, "run_times": {"this_property": ["r²SCAN single point with electric field gradients (3 atoms, 17,640 k-points): 7 s on 16 vCPUs (AMD EPYC).", "r²SCAN single point with electric field gradients (3 atoms, 6,750 k-points): 12 s on 4 vCPUs (AMD EPYC).", "r²SCAN single point (3 atoms, 3,456 k-points): 13 s on 4 vCPUs (AMD EPYC).", "Together these used 3.5 vCPU-minutes."]}}